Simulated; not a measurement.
{"formula": "AcBiOS2", "space_group": "P4/nmm", "property": "orbital make-up of the electronic states", "method": {"name": "r²SCAN, with Löwdin's projections of the states", "program": "our DFT code", "known_error": "In our tests on 61 crystals, our DFT code and VASP agreed within 0.05 eV on a centre and 1 point on a share nine times in ten, but another choice of orbitals often changes a share by 10 to 60% of itself, and typically moves a centre by 0.1 eV, or by 0.3 for an early metal's d and 0.7 for a metal's p."}, "notes": ["Our DFT code projects the states on free atoms' orbitals, made orthogonal by Löwdin's method, and our own script averages over energy, so counts and shares are approximate.", "A shell's centre is the mean energy of the middle 80% of its filled states, over all its element's atoms, and its marks are the means around their 10% and 90% points. Its count includes its share of the bonds, so a formally empty shell has one too.", "What a shell has below the lowest energy that is counted, as in the 2s bands of N, O and F, is left out, so its count can be short.", "Energies are from the valence-band top, and states are counted down to −12 eV, or −17 for Bi 6s. A shell may have gaps between its marks, so its centre is a mean and needn't be a level. Weight in a distant band can pull a mark far out, and the centre too.", "The shares of the highest filled and the lowest empty state are means over any states that are degenerate with them. Those within 0.3 eV can differ, since a flatter band nearby can outweigh that state.", "The rest of the states lies in shells that aren't named, such as most elements' outer s, or in no orbital, as between the atoms. Most metals' empty p shells aren't projected on, so their neighbours' counts and shares take in part of that weight.", "The d shell of Ac is wide enough to take in part of the neighbours' states, so its weight in the filled states can be too high.", "The f shell of Ac is empty in the free atom, so its count is mixed in from other states, and its weight in the filled states depends much on the projection.", "These states are calculated without spin–orbit coupling, which would split Bi 6p, and could mix or swap the make-up of the band edges.", "The remaining notes are on the crystal's structure and ground state.", "The ground state's two gaps alone don't show whether spin–orbit coupling has inverted the bands.", "Without spin–orbit coupling, the gap in r²SCAN of a compound of Pb, Bi or Po can be far wider than the real one, as it is in PbTe and Bi₂Te₃.", "With spin–orbit coupling a gap in r²SCAN is usually too narrow, unless the bands are inverted, so it needn't be nearer the real one than the gap without."], "structure": {"origin_choice": 2, "cell": {"a": 4.12, "c": 14.256}, "sites": [["Bi", "2c", 0.25, 0.25, 0.3721], ["Ac", "2c", 0.25, 0.25, 0.9064], ["O", "2a", 0.75, 0.25, 0], ["S", "2c", 0.25, 0.25, 0.1978], ["S", "2c", 0.25, 0.25, 0.6097]], "relaxed_in": "r²SCAN", "starting_structure": "a calculated one from the Alexandria database"}, "values": {"filled_shells": {"Bi 6s": {"electrons_per_atom": 1.9, "centre_eV": -10.09, "lower_mark_eV": -13.2, "upper_mark_eV": -4.2}, "Bi 6p": {"electrons_per_atom": 2.0, "centre_eV": -3.07, "lower_mark_eV": -7.1, "upper_mark_eV": -1.4}, "Ac 6d": {"electrons_per_atom": 1.2, "centre_eV": -1.99, "lower_mark_eV": -4.8, "upper_mark_eV": -1.0}, "Ac 5f": {"electrons_per_atom": 0.4, "centre_eV": -1.4, "lower_mark_eV": -5.5, "upper_mark_eV": -0.4}, "O 2p": {"electrons_per_atom": 4.6, "centre_eV": -1.43, "lower_mark_eV": -2.4, "upper_mark_eV": -0.5}, "S 3p": {"electrons_per_atom": 4.6, "centre_eV": -1.65, "lower_mark_eV": -3.6, "upper_mark_eV": -0.4}}, "shares_within_0.3_eV_of_the_valence_band_top_percent": {"S 3p": 57, "O 2p": 30, "Bi 6s": 4, "Ac 5f": 3, "Bi 6p": 2, "Ac 6d": 1, "the rest": 3}, "shares_within_0.3_eV_of_the_conduction_band_bottom_percent": {"Bi 6p": 66, "S 3p": 13, "O 2p": 2, "Ac 6d": 1, "Ac 5f": 1, "Bi 6s": 1, "the rest": 17}, "shares_of_the_highest_filled_state_percent": {"S 3p": 76, "Bi 6s": 17, "Bi 6p": 3, "O 2p": 1, "Ac 5f": 1, "the rest": 1}, "shares_of_the_lowest_empty_state_percent": {"Bi 6p": 67, "S 3p": 9, "O 2p": 2, "Ac 5f": 1, "Ac 6d": 1, "the rest": 20}}, "ground_state": {"method": "r²SCAN", "program": "our DFT code", "energy_above_hull_meV_per_atom": 0, "magnetic_order": "none"}, "run_times": {"this_property": ["Our DFT code, r²SCAN single point with density of states (10 atoms, 108 k-points, 784-point k-mesh for the density of states): 11 s on 16 vCPUs (AMD EPYC)."]}}